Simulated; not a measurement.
{"formula": "Zr2Fe", "space_group": "I4/mcm", "property": "optical response and colour of a metal", "method": {"name": "r²SCAN", "program": "dft", "known_error": "In our tests on 21 metals, its reflectance near 633 nm missed the measured one by 4 percentage points in the median, but by 19 to 28 in copper, TiN and AuAl₂, and in an earlier test by 38 in VN."}, "notes": ["The spectrum is that of independent particles, without local fields or spin–orbit coupling. The free electrons' damping isn't calculated, but taken as 0.1 eV. The transitions between bands are smeared by 0.1 eV, and their lifetimes, which would smooth peaks and dips, are left out.", "A reflectance is a flat surface's at normal incidence, and the colour is that of its mirror reflection in daylight. They and ε are means over polarisations. The film is free-standing and has that mean ε, and the sunlight is AM1.5G. The sphere is far smaller than the wavelength, and a value for a range is a mean over photon energy.", "These are the figures of the magnetic order that is given, and can change much with that order. The plasma energy and colour can be far off if the moments are false.", "The lowest plasmon is taken as the first energy at which ε₁ rises through zero with an ε₂ under 2, or under 5 if that zero is sharp. The strongest peak of energy loss can lie far higher. Over 8 eV ε₁ often grazes zero, so the plasmon can be many eV wide, and another zero could have counted. Its energy hasn't been tested against measurement.", "The remaining notes are on the crystal's structure and ground state.", "r²SCAN puts the magnetic metals Cr, Fe and Co too low in energy beside many of their compounds, so one that has been made can seem unstable, most of all where that element is among its competing phases.", "r²SCAN can give a metal moments that are too large, or that the real one lacks, and can choose the wrong order."], "caution": "The crystal's structure or ground state is in some doubt; see the notes after the results.", "structure": {"cell": {"a": 6.626, "c": 5.196}, "sites": [["Zr", "8h", 0.1642, 0.6642, 0], ["Fe", "4a", 0, 0, 0.25]], "relaxed_in": "r²SCAN", "starting_structure": "a measured one from the Crystallography Open Database"}, "values": {"unscreened_plasma_energy_of_free_electrons_eV": 3.44, "least_unscreened_plasma_energy_over_polarisations_eV": 3.27, "polarisation_of_plasmon_and_onset": "none, as they are those of the mean ε", "lowest_plasmon_eV": 17.13, "interband_onset_eV": null, "reflectance_percent": {"450 nm": 55, "550 nm": 58, "633 nm": 60, "650 nm": 61}, "permittivity_at_633_nm": {"ε1": -5.1, "ε2": 22}, "interband_ε2": {"0.5 eV": 101, "0.75 eV": 77, "1 eV": 53, "1.25 eV": 37, "1.5 eV": 30, "2 eV": 21, "3 eV": 15, "5 eV": 9.2}, "plasmonic_quality_−ε1/ε2_at_633_nm": 0.24, "colour_CIELAB": {"L*": 81, "a*": 0, "b*": 3, "C*": 3}, "sunlight_absorbed_by_an_opaque_piece_percent": 36, "daylight_through_a_10_nm_film_percent": 21, "width_of_hyperbolic_range_eV": 0.0, "absorption_of_a_small_sphere_in_water_um2_per_um3": {"400 to 700 nm": 15, "700 to 1350 nm": 4.2}, "mean_interband_ε2_from_800_to_2500_nm": 57}, "ground_state": {"method": "r²SCAN", "program": "dft", "energy_above_hull_meV_per_atom": 112, "magnetic_order": "ferromagnetic"}, "notes_on_the_results": {"notes": ["The free electrons' plasma energy is 3.44 eV (3.5 across c and 3.3 along c). The mean ε₁ first rises through zero at 9.31 eV, but with an ε₂ of 2.2 that is too damped to count as a plasmon. With such a loss a zero counts only if its width is under a fifth of its energy, and this one's is 3.73 eV. The lowest zero that is sharp, or has little loss, is the plasmon at 17.13 eV.", "The mean ε₂ of the transitions between bands is already over 1 at 0.3 eV, the lowest energy that is looked at, so no onset is given. A clear window, in which it stays under 1 just above the plasmon, is looked for only where the plasmon lies under 5 eV.", "The absorption of a small sphere of it in water has no strong, clear peak between 0.5 and 5 eV, but rises to 57 μm² per μm³ by 5 eV. The sphere's plasmon needs ε₁ near −3.5 and a small ε₂.", "From 0.63 eV to 0.90 eV, ε₁ is negative for one polarisation and positive for another. But to count as hyperbolic it has to be larger in size than ε₂ in both, and no such range is 0.05 eV wide. Within that stretch it comes nearest at 0.76 eV, where ε is −25 + 84i across c and 5.9 + 70i along c.", "The remaining notes are on the crystal's structure and ground state.", "Its cell's c ends 7% shorter than in the measured structure from which it began, which is beyond the usual error."]}, "run_times": {"this_property": ["r²SCAN single point with independent-particle optics (6 atoms, 768 k-points, 64 empty bands, spin-polarised): 15 min on 4 vCPUs (AMD EPYC)."]}}